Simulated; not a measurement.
{"formula": "C17H18O3S", "space_group": "P-1", "property": "band gap", "method": {"name": "HSE06, without phonons or spin–orbit coupling, but for the values that name the coupling", "program": "dft", "known_error": "In our tests on crystals of molecules or rare-gas atoms, HSE06's gap was 2 to 4.6 eV narrower than our G₀W₀'s and 3.8 narrower than one measured band gap, though 0.3 above one edge of absorption."}, "notes": ["Coordinates of k are in the reciprocal axes of the conventional cell."], "structure": {"cell": {"a": 9.588, "b": 9.707, "c": 9.861, "alpha": 110.57, "beta": 105.67, "gamma": 112.33}, "sites": [["C", "2i", 0.0144, 0.2279, 0.1166], ["C", "2i", 0.0961, 0.8854, 0.7323], ["C", "2i", 0.1141, 0.4144, 0.8511], ["C", "2i", 0.121, 0.0037, 0.6779], ["C", "2i", 0.1513, 0.7706, 0.6878], ["C", "2i", 0.1933, 0.5251, 0.0197], ["C", "2i", 0.2041, 0.0095, 0.5831], ["C", "2i", 0.2068, 0.4297, 0.7644], ["C", "2i", 0.236, 0.7783, 0.5929], ["C", "2i", 0.2627, 0.8975, 0.5408], ["C", "2i", 0.3086, 0.6644, 0.5583], ["C", "2i", 0.3657, 0.6521, 0.1036], ["C", "2i", 0.3609, 0.1166, 0.2739], ["C", "2i", 0.3785, 0.5589, 0.8498], ["C", "2i", 0.4219, 0.0797, 0.1489], ["C", "2i", 0.4592, 0.6687, 0.0185], ["C", "2i", 0.4804, 0.7414, 0.7034], ["H", "2i", -0.0202, 0.3148, 0.7857], ["H", "2i", 0.0714, 0.1952, 0.0382], ["H", "2i", 0.1025, 0.7821, 0.9538], ["H", "2i", 0.1043, 0.3591, 0.2216], ["H", "2i", 0.0766, 0.0912, 0.7137], ["H", "2i", 0.1224, 0.5118, 0.0878], ["H", "2i", 0.1331, 0.6778, 0.7286], ["H", "2i", 0.1474, 0.3418, 0.6335], ["H", "2i", 0.2261, 0.1044, 0.5444], ["H", "2i", 0.2197, 0.539, 0.5397], ["H", "2i", 0.247, 0.1229, 0.244], ["H", "2i", 0.3284, 0.9007, 0.4672], ["H", "2i", 0.3495, 0.0618, 0.0321], ["H", "2i", 0.3839, 0.0711, 0.3586], ["H", "2i", 0.4202, 0.6184, 0.4227], ["H", "2i", 0.4274, 0.7355, 0.2354], ["H", "2i", 0.4053, 0.2362, 0.9163], ["H", "2i", 0.4825, 0.0053, 0.1434], ["O", "2i", 0.0218, 0.896, 0.8316], ["O", "2i", 0.3263, 0.639, 0.4153], ["O", "2i", 0.4163, 0.4185, 0.5896], ["S", "2i", 0.492, 0.4135, 0.2507]], "relaxed_in": "r²SCAN+rVV10", "starting_structure": "a measured one from the Crystallography Open Database"}, "values": {"band_gap_eV": 4.51, "gap_type": "direct", "valence_top_at": "zone-boundary point k = (0.5, 0, −0.5)", "conduction_bottom_at": "zone-boundary point k = (0.5, 0, −0.5)", "least_direct_gap_eV": 4.51, "band_gap_with_spin_orbit_eV": 4.51}, "ground_state": {"method": "r²SCAN+rVV10", "program": "dft", "energy_above_hull_meV_per_atom": 217, "band_gap_eV": 3.65, "magnetic_order": "none"}, "notes_on_the_results": {"notes": ["Spin–orbit coupling doesn't change the gap in r²SCAN on this structure, and so is taken not to change HSE06's.", "The remaining notes are on the crystal's structure and ground state.", "Its volume ends 6% smaller than in the measured structure from which it began. The calculation leaves out thermal and zero-point expansion."]}, "run_times": {"this_property": ["HSE06 single point with band energies (78 atoms, 8 k-points, bands at 6 k-points): 27 s on 32 vCPUs (AMD EPYC).", "r²SCAN single point, 2 runs (78 atoms): 11 s (3×3×3 k-mesh) and 23 s (4×4×4 k-mesh) on 16 vCPUs (AMD EPYC).", "r²SCAN single point with band energies, 2 runs (78 atoms, 3×3×3 k-mesh): 27 s (bands at 37 k-points) and 35 s (bands at 81 k-points) on 16 vCPUs (AMD EPYC).", "r²SCAN+SOC single point with band energies (78 atoms, 3×3×3 k-mesh, with a search for the band edges over many further k-points): 41 s on 16 vCPUs (AMD EPYC).", "Together these used 51 vCPU-minutes.", "Of these, the runs added for a study of the band edges with spin–orbit coupling (methods run: r²SCAN, r²SCAN+SOC) used 37 vCPU-minutes.", "A calculation may also rest on runs that weren't added for it."]}}